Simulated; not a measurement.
{"film": "amorphous In–Ga–Zn oxide (In:Ga:Zn = 4:2:3)", "defect": "one added H", "method": "Plane-wave PAW DFT in VASP 6.6.1, with the potentials In_d, Ga_d_GW, Zn, O and H, at 450 eV, in a periodic amorphous cell of about 72 metal atoms, made self-consistent at the one k-point (¼, ¼, ¼). Each run begins with a rough one in PBEsol, which in a charged cell gives a BRMIX warning, as it starts from neutral atoms. Every run is a single point at a structure that r²SCAN relaxed in our DFT code, in a cell that a learned potential had quenched. A defect's structure is a minimum from a search about one site. It needn't be the lowest there, nor its charge the stable one. The cell has one defect for about 100 O, and a uniform background cancels any charge. Its O are matched to the perfect film's by the least movement, which also names any vacant site, and a distance from the defect is from the nearest of that site and its H. r²SCAN and LAK are meta-GGAs, and HSE06 is a screened hybrid. A shift is a core electron's binding energy, as XPS sees it, less its element's mean in the perfect cell. An initial-state shift has no hole, and is that of the depth of r²SCAN's 1s level, for the metals too. A shift with the hole comes from the cost in total energy of taking an electron from one atom's O 1s, In 3d, Ga 2p or Zn 2p shell and out of the cell, while the valence electrons relax, without spin, and the atoms and the other core electrons are held. That cost less the 1s level's depth is set against its mean over eight O, or two atoms of that metal, drawn at random from the perfect cell, and the difference is added to the initial-state shift. A defect's cell is aligned with the perfect one on the levels of the half of the atoms that lie furthest from the defect. The atoms described are any hydroxyl's O, the nearest metal to any H on metal and, where electrons are trapped, the nearby metal or pair of metals whose spheres gain most s electrons in r²SCAN. Beside an H, those must also match the metals that hold the electrons in our DFT code. If that leaves no O or no metal, the most changed one is added, which is that within 4 Å whose 1s level the defect moves most, up or down. In, Ga and Zn count as bonded to O within 2.65, 2.35 and 2.5 Å, and to H within 2.45, 2.2 and 2.25, and H to O within 1.3.", "film's_making": "The film is modelled by 6 cubic, periodic and stoichiometric cells of 168 atoms, with no surface and no hydrogen of their own. A learned potential cooled each from a melt, at 10 K/ps from 1,900 to 700 K, at no pressure. 2 more of this film's cells were dropped for beginning to crystallise. r²SCAN relaxed the cells to zero pressure, though a cube keeps a shear stress of about 1 GPa, and aged them: it put a vacancy (neutral, and +2) or a proton at each O, or a hydride beside each metal atom, relaxed, undid that and relaxed again, and kept any form that was over 0.04 eV lower with no O–O or metal–metal bond. A wider search can still find lower ones. A sputtered or ALD film isn't made so, and its structure may differ.", "known_errors": "An initial-state shift can have the wrong sign beside a defect: in our first 450 or so defects, r²SCAN's hole added 0.4 to 1.0 eV at a hydroxyl, and took 0.3 to 1.0 eV from a metal with trapped electrons, 0.2 ± 0.1 from a hydride's metal and 0.1 ± 0.2 from an O beside a vacancy. Beside a charged defect that was alone, with no free carriers, the shifts would be roughly 0.2 eV higher for each positive charge and lower for each negative one, which can be 100% of them, and that isn't added. The few drawn atoms leave the zero of the shifts with a hole unsure by about 0.04 eV, or 8% of a shift of 0.5 eV. In five defects' cells, a cutoff of 600 eV or four k-points moved r²SCAN's shifts by at most 0.01 eV, or 2% of their mean size. Between gases, such shifts were within about 5% of those of PySCF with all electrons, though each metal had only two or three gases. No larger cell was tried, and no second code has repeated a film.", "lab_check": "Against hydroxyls' measured O 1s shifts in eight crystalline hydroxides and oxyhydroxides, r²SCAN's were 14% (0.16 eV) off on average, mostly too small, which passes our bar of 25%. LAK's and HSE06's were 12% off. In amorphous InGaZnO₄, ZnGa₂O₄ and ZnAl₂O₄, seven separations of O 1s from a metal's line, less the same in that metal's own oxide, were 92% (0.23 eV) off in r²SCAN, which misses that bar, though the sources themselves scatter by 0.1 to 0.3 eV. The shifts of metal–metal bonds in GaSe and InSe had the right sign and were 33% too small, but are too few for a test. No shift at a vacancy or a hydride was checked.", "series": "XPS shifts: added H atoms in amorphous In–Ga–Zn oxide (In:Ga:Zn = 4:2:3)", "cell": {"name": "cell 5, site 72", "atoms_with_no_defect": "In32 Ga16 Zn24 O96", "side_Å": 12.91, "film's_density_g/cm³": 6.04}, "charge": "−1", "hydrogen_is": "a hydroxyl", "atoms_within_4_Å_of_the_defect_or_described_below,_by_their_numbers_in_this_cell,_xyz_in_Å": "H 168: 0.00 0.00 0.00; O 125: 0.36 -0.16 0.93; O 72: -0.48 0.55 -1.40; In 21: 2.42 -0.36 0.72; O 123: 2.36 0.07 -1.31; In 15: -0.77 0.61 2.53; In 1: -2.16 1.60 -0.66; In 12: 1.16 1.73 -1.84; O 143: 0.14 -2.62 -1.00; O 101: -1.59 2.23 1.40; Zn 67: -1.32 -0.73 -2.69; O 121: 1.66 2.72 0.05; O 165: -2.53 -0.50 2.05; Ga 38: 0.57 -3.21 0.62; O 145: 1.99 -2.41 1.52; O 112: -3.09 0.01 -1.70; In 18: 0.19 3.51 1.24; O 127: -0.64 -3.06 2.07; O 93: -2.69 -2.64 0.10; O 150: 0.33 -0.72 3.83; O 86: 0.56 2.30 3.15; In 11: -1.70 4.14 -1.75", "about_this_form": ["In r²SCAN this form's highest filled level lies over the conduction edge or within 0.3 eV of it, so in a larger cell the band may take its electrons.", "Its H is bonded as at charge +1, and metals nearby trap the two further electrons. Except in Ga-rich films with no In, such forms nearly always lie over their site's form at +1 in HSE06, even with the Fermi level at the conduction edge.", "The film doesn't go back once this defect is undone, so its changes include a lasting rearrangement."], "atoms": [{"line": "O 1s of atom 125", "is": "a hydroxyl's O", "neighbours_(and_how_many_O_each_metal_has)": "In at 2.08 Å (5 O), In at 2.10 Å (6 O); H at 1.013 Å", "from_the_defect_Å": 1.01, "in_the_perfect_film": "In at 2.08 Å (5 O), In at 2.09 Å (6 O), In at 2.09 Å (5 O)", "moved_from_there_Å": 0.29, "initial-state_shift_in_r²SCAN_eV": 0.12, "of_which_the_change_from_the_perfect_film_eV": 0.3, "shift_with_the_hole_eV": {"r²SCAN": 0.64, "LAK": 0.75, "HSE06": 0.63}}, {"line": "In 3d of atom 1", "is": "a metal with a share of the trapped electrons", "neighbours": "O at 2.11, 2.11 and 2.23 Å; nearest metal In at 2.80 Å", "from_the_defect_Å": 2.76, "in_the_perfect_film": "O at 2.07, 2.08, 2.09, 2.22 and 2.30 Å; nearest metal In at 2.92 Å", "moved_from_there_Å": 1.33, "s_electrons_gained_in_r²SCAN": 0.2, "initial-state_shift_in_r²SCAN_eV": 0.33, "of_which_the_change_from_the_perfect_film_eV": -0.07, "shift_with_the_hole_eV": {"r²SCAN": -0.38, "LAK": -0.43, "HSE06": -0.41}}, {"line": "In 3d of atom 11", "is": "a metal with a share of the trapped electrons", "neighbours": "O at 2.16, 2.18, 2.24, 2.25 and 2.28 Å; nearest metal In at 2.80 Å", "from_the_defect_Å": 4.8, "in_the_perfect_film": "O at 2.14, 2.14, 2.17, 2.19, 2.27 and 2.34 Å; nearest metal Ga at 2.99 Å", "moved_from_there_Å": 0.21, "s_electrons_gained_in_r²SCAN": 0.08, "initial-state_shift_in_r²SCAN_eV": 0.15, "of_which_the_change_from_the_perfect_film_eV": 0.06, "shift_with_the_hole_eV": {"r²SCAN": -0.39, "LAK": -0.45, "HSE06": -0.47}}], "other_atoms_within_4_Å": {"columns": "the atom (and its neighbours), its distance from the defect in Å, its initial-state shift in r²SCAN, and the change in that from the perfect film, in eV", "rows": ["O 72 (In2Zn, was In3) 1.58 -0.56 -0.16", "In 21 (5 O) 2.55 0.10 -0.11", "O 123 (In2Ga) 2.70 -0.37 -0.35", "In 15 (6 O) 2.71 -0.31 -0.16", "In 12 (6 O) 2.78 -0.47 -0.04", "O 143 (GaZn2) 2.81 -0.21 -0.12", "O 101 (In4) 3.07 0.50 0.14", "Zn 67 (5 O, was 4 O) 3.08 -0.42 -0.68", "O 121 (In3) 3.19 -0.57 -0.10", "O 165 (InGaZn, was In2GaZn) 3.30 -0.27 -0.72", "Ga 38 (4 O) 3.31 0.13 -0.07", "O 145 (In2GaZn) 3.47 0.49 -0.04", "O 112 (InZn3) 3.53 -0.31 -0.83", "In 18 (5 O) 3.73 0.13 -0.04", "O 127 (Ga2Zn2) 3.75 0.54 -0.10", "O 93 (GaZn3) 3.77 -0.33 -0.07", "O 150 (In3Zn) 3.91 0.60 -0.12", "O 86 (In4) 3.94 -0.21 -0.14"]}, "initial-state_shifts_in_r²SCAN_of_the_cell's_95_O_other_than_a_hydroxyl's": {"mean_change_from_the_perfect_film_of_the_12_within_4_Å_eV": -0.22, "greatest_eV": {"here": 1.46, "at_the_same_sites_in_the_perfect_film": 1.41}, "number_over_+0.8_eV": {"here": 1, "at_the_same_sites_in_the_perfect_film": 3}}, "rough_addition_to_the_shifts_beside_the_defect_if_it_were_alone,_with_no_background_or_free_carriers,_as_a_point_charge_in_the_film's_calculated_static_permittivity_eV": -0.2, "mean_seconds_for_one_hole_on_16_vCPUs,_with_the_last_two_starting_from_r²SCAN's_orbitals": {"the start in PBEsol": 250, "r²SCAN": 465, "LAK": 592, "HSE06": 2815}, "run_times": ["r²SCAN ground state, with core levels and field gradients, in VASP, 2 runs (168 to 169 atoms): 490 to 657 s each on 16 vCPUs (AMD EPYC).", "single points with a core hole in r²SCAN, then LAK, then HSE06, in VASP, 3 runs (169 atoms): 3,836 to 4,498 s each on 16 vCPUs (AMD EPYC).", "LAK ground state, with core levels and field gradients, in VASP (169 atoms): 823 s on 16 vCPUs (AMD EPYC).", "HSE06 ground state, with core levels and field gradients, in VASP (169 atoms): 2,625 s on 16 vCPUs (AMD EPYC)."]}